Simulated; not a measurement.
{"formula": "ZrPdAu", "space_group": "I4mm", "property": "optical response and colour of a metal", "method": {"name": "r²SCAN", "program": "dft", "known_error": "In our tests on 21 metals, its reflectance near 633 nm missed the measured one by 4 percentage points in the median, but by 19 to 28 in copper, TiN and AuAl₂, and in an earlier test by 38 in VN."}, "notes": ["The spectrum is that of independent particles, without local fields or spin–orbit coupling. The free electrons' damping isn't calculated, but taken as 0.1 eV. The transitions between bands are smeared by 0.1 eV, and their lifetimes, which would smooth peaks and dips, are left out.", "A reflectance is a flat surface's at normal incidence, and the colour is that of its mirror reflection in daylight. They and ε are means over polarisations. The film is free-standing and has that mean ε, and the sunlight is AM1.5G. The sphere is far smaller than the wavelength, and a value for a range is a mean over photon energy. The dip is the lowest clear local minimum from 390 to 750 nm, and its place is only rough.", "r²SCAN puts the filled d bands of Au too high, so any transitions from them begin too low, in a true metal by some tenths of an eV.", "The lowest plasmon is taken as the first energy at which ε₁ rises through zero with an ε₂ under 2, or under 5 if that zero is sharp. The strongest peak of energy loss can lie far higher. Over 8 eV ε₁ often grazes zero, so the plasmon can be many eV wide, and another zero could have counted. Its energy hasn't been tested against measurement."], "values": {"unscreened_plasma_energy_of_free_electrons_eV": 4.38, "least_unscreened_plasma_energy_over_polarisations_eV": 4.02, "polarisation_of_plasmon_and_onset": "across c", "lowest_plasmon_eV": 11.53, "interband_onset_eV": 0.68, "reflectance_percent": {"450 nm": 43, "550 nm": 48, "633 nm": 44, "650 nm": 43}, "permittivity_at_633_nm": {"ε1": 16, "ε2": 14}, "dip_in_reflectance": {"wavelength_nm": 410, "reflectance_percent": 39}, "interband_ε2": {"0.5 eV": 0.06, "0.75 eV": 2.3, "1 eV": 11, "1.25 eV": 18, "1.5 eV": 11, "2 eV": 15, "3 eV": 11, "5 eV": 14}, "colour_CIELAB": {"L*": 74, "a*": -4, "b*": 4, "C*": 6}, "sunlight_absorbed_by_an_opaque_piece_percent": 54, "daylight_through_a_10_nm_film_percent": 23, "width_of_hyperbolic_range_eV": 0.0, "absorption_of_a_small_sphere_in_water_um2_per_um3": {"400 to 700 nm": 10, "700 to 1350 nm": 5.7}, "mean_interband_ε2_from_800_to_2500_nm": 9.2}, "structure": {"cell": {"a": 3.52, "c": 8.672}, "sites": [["Zr", "2a", 0, 0, 0], ["Pd", "2a", 0, 0, 0.3396], ["Au", "2a", 0, 0, 0.6681]], "relaxed_in": "r²SCAN", "starting_structure": "a calculated one from the Open Quantum Materials Database"}, "ground_state": {"method": "r²SCAN", "program": "dft", "energy_above_hull_meV_per_atom": 0, "magnetic_order": "none"}, "notes_on_the_results": {"notes": ["The free electrons' plasma energy is 4.38 eV (4.6 across c and 4.0 along c). The plasmon is given for light polarised across c, where the crystal conducts best. That polarisation's ε₁ first rises through zero at 0.84 eV, but with an ε₂ of 8.3 that is too damped to count as a plasmon. The lowest zero that is sharp, or has little loss, is the plasmon at 11.53 eV.", "Up to 8 eV, the mean ε₂ of the transitions between bands has local peaks of 18 at 1.3 eV, 20 at 2.2 eV, 19 at 3.6 eV and 20 at 4.4 eV. For light polarised across c, the ε₂ of the transitions between bands first reaches 1 at 0.68 eV. A clear window, in which it stays under 1 just above the plasmon, is looked for only where the plasmon lies under 5 eV.", "At 633 nm, depending on the polarisation, it reflects 42% across c and 49% along c, a contrast of 8 points by the unrounded values.", "Between 0.5 and 5 eV, a small sphere of it in water absorbs with its most prominent peak at 0.79 eV, where its cross-section for each volume is 9.7 μm² per μm³ and ε is −4.1 + 7.4i for the polarisation that absorbs most. By 5 eV that cross-section has risen further, to 37. The sphere's plasmon needs ε₁ near −3.5 and a small ε₂.", "From 4.47 eV to 4.75 eV, ε₁ is negative for one polarisation and positive for another, and that is the widest of several such stretches. But to count as hyperbolic it has to be larger in size than ε₂ in both, and no such range is 0.05 eV wide. Within that stretch it comes nearest at 4.55 eV, where ε is −2.2 + 20i across c and 1.9 + 17i along c."]}, "run_times": {"this_property": ["r²SCAN single point with independent-particle optics (3 atoms, 1,125 k-points, 27 empty bands): 2.3 min on 4 vCPUs (AMD EPYC)."]}}